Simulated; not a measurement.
{"formula": "PbMgCoF6", "space_group": "P-31c", "property": "band gap", "method": {"name": "HSE06, without phonons or spin–orbit coupling, but for the values that name the coupling", "program": "dft", "known_error": "In our tests on 44 magnetic insulators of 3d metals, HSE06 missed the measured gap, mostly an edge of absorption, by 0.7 eV on average, and was usually too wide."}, "notes": ["The least direct gap is taken within one spin.", "HSE06's band edges were sought on its k-mesh, at points where the ground state's bands lie at or near their edges, and where its own levels pointed to a narrower gap. So a place that symmetry doesn't fix is usually taken from those bands, and is only rough.", "Excitations within a partly filled d shell can absorb light far below this gap.", "That is with the moments along c, and is only an estimate, since a magnet's band edges may be other states in the two methods.", "Coordinates of k are in the reciprocal axes of the conventional cell.", "The remaining notes are on the crystal's structure and ground state.", "r²SCAN+U can choose the wrong magnetic order, or give one to a crystal that really has none."], "caution": "The crystal's structure or ground state is in some doubt; see the notes after the results.", "structure": {"cell": {"a": 5.337, "c": 10.42}, "sites": [["Pb", "2b", 0, 0, 0], ["Mg", "2c", "1/3", "2/3", 0.25], ["Co", "2d", "2/3", "1/3", 0.25], ["F", "12i", 0.0079, 0.3696, 0.1458]], "relaxed_in": "r²SCAN+U (U = 2.3 eV on Co)", "starting_structure": "a calculated one from the Alexandria database"}, "values": {"band_gap_eV": 5.05, "gap_type": "indirect", "valence_top_at": "near k = (0.66, −0.33, 0.12)", "conduction_bottom_at": "Γ", "least_direct_gap_eV": 5.08, "least_direct_gap_at": "near k = (0.66, −0.33, 0.12)", "band_gap_with_spin_orbit_eV": 5.01, "sizes_of_the_largest_moments_within_atomic_spheres_μB": {"Co": 2.66}}, "ground_state": {"method": "r²SCAN+U", "program": "dft", "energy_above_hull_meV_per_atom": 25, "band_gap_eV": 3.91, "band_gap_with_spin_orbit_eV": 3.86, "magnetic_order": "ferromagnetic", "kind_of_order_is_decided_in_this_method": false}, "notes_on_the_results": {"notes": ["Both edges belong to the minority spin.", "The gap with spin–orbit coupling is HSE06's, less the 0.04 eV that the coupling takes from the gap in r²SCAN+U on this structure.", "The remaining notes are on the crystal's structure and ground state.", "The magnetic order is undecided, since the lowest states are too close to rank with confidence.", "The gap depends on the order: in r²SCAN+U and on the same k-points, another state, with opposed spins and no net moment, has a gap that is 0.09 eV wider."]}, "run_times": {"this_property": ["HSE06 single point with band energies (18 atoms, 32 k-points, bands at 1 k-point, spin-polarised): 58 s on 16 vCPUs (Intel Xeon)."]}}